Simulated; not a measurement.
{"formula": "Ga2AsP", "space_group": "P-4m2", "property": "point defect", "of": {"defect": "Si on Ga's site"}, "method": {"name": "r²SCAN supercell at one k-point, searched from several starting structures in PBEsol, corrected for its size, and set against HSE06's band edges", "program": "VASP 6.6.1, with our DFT code for the band edges and the permittivity, and pydefect 0.10.1 for the correction", "known_error": "Twenty donors' levels were 0.15 eV from measured ones on average, but the seven deeper than 0.1 eV were 0.4 off and the worst 1.4; formation energies were 0.5 eV off for Schottky and Frenkel pairs, nearly all in halides, and a like calculation of neutral oxygen vacancies was 0.8 eV off."}, "notes": ["Charges from +1 to −1 were calculated, in a supercell of 48 atoms whose images lie 10.4 Å apart. There, at one mean-value k-point, away from Γ, VASP relaxed ten defect structures with PBEsol, and then, with r²SCAN, the best at each charge that the defect held. A relaxation stops, often at its first step in the second functional, once it is predicted to gain under 4 meV more in the first or 8 meV in the second, and that gain is counted. One that runs out of steps may have up to 50 meV left. The size correction (after Kumagai and Oba) uses a static permittivity of 12.3.", "A DX centre isn't ruled out, since the search has missed that deep state of charge −1 in other such donors. Only the nearest neighbours are listed, so longer bonds may be left out.", "The remaining notes are on the crystal's structure and ground state.", "The gap in r²SCAN is typically 20 to 30% too narrow, by our tests."], "caution": "Some of these results are doubtful; see the notes after them.", "values": {"host_band_gap_eV": 1.89, "stable_charges": [1, 0], "transition_levels": [{"charges": "+1/0", "above_valence_band_eV": 1.86, "below_conduction_band_eV": 0.03, "kind": "shallow donor"}], "formation_energy_with_fermi_level_at_valence_band_top_eV": {"+1": -0.53, "0": 1.33, "-1": 3.4}, "formation_energy_with_fermi_level_in_mid_gap_eV": 0.42, "growth_for_these_energies": {"favours_the_defect": "most", "chemical_potentials_from_elements_at_0_K_eV": {"Si": 0.0, "Ga": -0.66}, "in_equilibrium_with": ["the phases into which the crystal would decompose, in its place", "solid GaP from the Materials Project", "solid SiAs (structure by analogy)"]}}, "structure": {"cell": {"a": 3.929, "c": 5.559}, "sites": [["Ga", "2g", 0, 0.5, 0.2585], ["As", "1a", 0, 0, 0], ["P", "1c", 0.5, 0.5, 0.5]], "relaxed_in": "r²SCAN", "starting_structure": "an ordered model of a disordered alloy, made by putting other elements into a structure from the Materials Project or the Crystallography Open Database and relaxing it with the learned potential PET-OMat"}, "ground_state": {"method": "r²SCAN", "program": "our DFT code", "energy_above_hull_meV_per_atom": 8, "magnetic_order": "none"}, "notes_on_the_results": {"notes": ["Aligned by the mean electrostatic potential, HSE06's valence-band top lies 0.20 eV below r²SCAN's, and its conduction-band bottom 0.14 eV above r²SCAN's, whose gap is 1.55 eV with the supercell's settings. Unless it is said below, a deep level stays put while those edges move, so its depth changes by that edge's shift.", "The level (+1/0) is shallow: no deeper state of its electron was found by a search that began in PBEsol, and a hydrogen-like model with a calculated band mass of 0.36 free-electron masses binds it by roughly 0.032 eV. No negative state was found to be stable in the gap (though the crossing (+1/−1) lies only 0.07 eV inside the conduction band).", "At a charge of +1, it has 2 P at 2.29 Å and 2 As at 2.38 Å, where Ga had 2 P at 2.38 Å and 2 As at 2.43 Å.", "At a charge of −1 it or the atoms near it can rearrange, but the best such structure that was found misses being stable by 0.17 eV where it comes nearest: it has 2 P at 2.30 Å and 1 As at 2.38 Å, where Ga had 2 P at 2.38 Å and 2 As at 2.43 Å, and lies 1.2 Å off the site.", "These energies put the crystal 8 meV per atom above its competing phases of other formulas, which is within the functional's error, so it is taken as level with them, which narrows the chemical potentials' range or fixes them.", "With the Fermi level less than 0.53 eV above the valence-band top its energy is below zero, so it would form until it had pushed the Fermi level back.", "Another form of this crystal is 4 meV per atom lower, so this one may be unstable to a distortion that this supercell can't hold."]}, "run_times": {"this_property": ["Our DFT code, r²SCAN single point (4 atoms, 96 k-points): 5 s on 4 vCPUs (AMD EPYC).", "Our DFT code, HSE06 single point with band energies (4 atoms, 108 k-points, bands at 1 k-point): 13 s on 16 vCPUs (AMD EPYC).", "Our DFT code, r²SCAN single point with band energies (4 atoms, 216 k-points, bands at 4 k-points): 7 s on 4 vCPUs (AMD EPYC).", "Our DFT code, r²SCAN DFPT Γ-point phonons, permittivity and Born charges with their ground state (4 atoms, 245 k-points, 1,183-point k-mesh for the density and further k-points of its own for the field's response): 41 s on 4 vCPUs (AMD EPYC).", "pydefect, finite-size charge corrections, 9 runs: 2 s each on 4 vCPUs (AMD EPYC), summing to 18 s.", "Its runs, timed or not, include those on the perfect crystal, and any on an element, but not those behind its hull of competing phases."]}}